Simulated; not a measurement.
{"formula": "ZnBe2S3", "space_group": "Fdd2", "property": "elastic stiffness", "method": {"name": "r²SCAN, from the stresses under strains of about 1% with the atoms relaxed, at 0 K", "program": "dft", "known_error": "In our tests of r²SCAN on semiconductors and insulators without moments, the bulk modulus was typically 6% from the measured one (167 crystals), and the shear modulus 4%, mostly too high (57)."}, "notes": ["The constants are the independent ones, in Voigt's notation, with x along a and y in the plane of a and b.", "The first three moduli are a polycrystal's, as Hill's means of Reuss's and Voigt's bounds, and they give the sound speeds and the Debye temperature. The hydrostatic bulk modulus is a single crystal's, in the limit of zero pressure. The minimum conductivity is Cahill's estimate of what vibrations alone would carry in the same solid fully disordered, at high temperature, and isn't the crystal's.", "An elastically stable crystal can still have unstable vibrations.", "The remaining notes are on the crystal's structure and ground state.", "The gap in r²SCAN is typically 20 to 30% too narrow, by our tests."], "values": {"bulk_modulus_GPa": 90.3, "shear_modulus_GPa": 55.3, "young_modulus_GPa": 138, "poisson_ratio": 0.25, "elastically_stable": true, "elastic_constants_GPa": {"C11": 174, "C12": 32.0, "C13": 65.1, "C22": 176, "C23": 64.8, "C33": 138, "C44": 71.3, "C55": 71.0, "C66": 38.5}, "density_g_per_cm3": 3.11, "hydrostatic_bulk_modulus_GPa": 90.3, "bulk_modulus_bounds_GPa": [90.3, 90.3], "shear_modulus_bounds_GPa": [52.7, 57.9], "universal_anisotropy_index": 0.5, "bulk_over_shear_modulus": 1.63, "young_moduli_along_x_y_z_GPa": [143, 146, 97.6], "linear_compressibilities_along_x_y_z_per_TPa": [3.65, 3.61, 3.82], "longitudinal_sound_speed_km_per_s": 7.27, "transverse_sound_speed_km_per_s": 4.22, "mean_sound_speed_km_per_s": 4.68, "debye_temperature_K": 553, "minimum_lattice_thermal_conductivity_W_per_m_K": 1.4}, "structure": {"cell": {"a": 7.148, "b": 21.424, "c": 10.031}, "sites": [["Zn", "16b", 0.0017, 0.1696, 0], ["Be", "8a", 0, 0, 0.0005], ["Be", "8a", 0, 0, 0.4999], ["Be", "16b", 0.0009, 0.1656, 0.4991], ["S", "16b", 0.0018, 0.2576, 0.1332], ["S", "16b", 0.0161, 0.4212, 0.6233], ["S", "16b", 0.0162, 0.0825, 0.6174]], "relaxed_in": "r²SCAN", "starting_structure": "a calculated one from the Alexandria database"}, "ground_state": {"method": "r²SCAN", "program": "dft", "energy_above_hull_meV_per_atom": 19, "magnetic_order": "none"}, "run_times": {"this_property": ["r²SCAN relaxation in a fixed cell for the elastic constants, 7 runs (24 atoms, 48 k-points): from 12 s (1 step) to 25 s (4 steps) on 16 vCPUs (AMD EPYC), summing to 2.0 min."]}}